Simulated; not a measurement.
{"what": "The passage of one Ti atom through graphene with a Stone–Wales defect.", "series": ["Metals through graphene with a Stone–Wales defect (the metal changes)", "Ti through openings in graphene (the opening changes)", "Ti through sheets with a Stone–Wales defect (the sheet changes)"], "method": "Plane-wave PAW DFT in our DFT code, with a smooth cutoff about 390 eV, Gaussian smearing of 0.05 eV, a dipole correction and a search for lower electronic states at each minimum and top. Structures, and every value that names no other method, are from r²SCAN+rVV10 on a shifted 2×2 k-mesh, at its own lattice constant. The values of HSE06+rVV10, rev-vdW-DF2, RPBE are single points at those structures, and not their own minima or saddles. HSE06's rVV10 has our DFT code's own fitted damping. RPBE has no dispersion. Each value under energies includes the change that r²SCAN+rVV10 gave on a shifted 4×4 k-mesh. The periodic cell is neutral, with one guest, and the sheet free-standing, with no substrate, metal film or field. Energies are static, with no zero-point or thermal terms, and with collinear spin and no spin–orbit coupling.", "search": "The learned potential PET-MAD-S 1.6 proposed the structures: it dropped the atom on up to ten spots of each face (or of one, where they're alike) and put it at 16 random places in the sheet, all within 2.5 Å of the defect's middle, and relaxed 14 ways through, of which 2 had their minima relaxed in DFT. The minima and tops given here were then relaxed in r²SCAN+rVV10, with every atom free and the cell fixed, the tops by a climbing elastic band. The atom was also dropped into the widest channel in r²SCAN+rVV10 itself. The path is the lowest over all those hops, which may be joined through copies by symmetry. Hops that looked far lower than the highest weren't climbed. No path was tried on which the atom stays behind in place of one of the sheet's, so a lower route may exist. The landings and the path were chosen on the coarser k-mesh. In choosing the deepest minimum, one more within 0.15 eV of the lowest was also compared on the finer one.", "lab_check": "The barriers are unchecked, as we found no measured one for a metal's passage through a known opening. Against related measurements, mostly on supported sheets or bulk crystals, r²SCAN+rVV10 missed two of our marks. Taking a top under the free atom's energy plus 0.3 eV as passable, it gave 4 of 5 reported outcomes (3 of them inferred with DFT's help), but not the only one that was blocked, Au at bilayer silica. For K on graphene it gave a binding 46% (0.46 eV) stronger, and a height just over 7% lower, than those on graphite, against marks of 25% and 7%. It met our marks on 6 bond lengths in graphene's holes (1.2% off on average; 4 are EXAFS fits of N-doped carbon powders) and on adatoms' sites and magnetism (5 of 6 right, but not Co's site).", "known_errors": "The search can miss a lower path or minimum. A second one, with other random starts and twice the effort, moved 5 of 58 random cases' barriers by over 0.1 eV: one down by 0.4 eV (53%), and four up by 8 to 14%. Another learned potential led DFT to a barrier over 0.1 eV lower in 2 of 27 (by 4 to 5%), and to such a deeper minimum in 1 of 28 (by 7% of its binding). Cells about twice as large moved 10 barriers by 0.05 eV on average (1.5% of their mean, but 45% of the smallest), and their binding energies by up to 7%, though the cases that depend most on the k-mesh weren't among them. In 4 cases VASP, on the same structures, differed by up to 0.02 eV in the barrier (at most 8%) and up to 0.13 eV in the binding energy (29% of that one).", "definitions": "A minimum counts if the guest has pulled none of the sheet's atoms from its place and lies within 3.3 Å of the defect's axis, or else only where no other was found. A landing is the lowest such one that an atom dropped from that side relaxed into, which can lie within the sheet, or at which the proposed paths stopped at over 0.5 Å from the middle on that side, if the way from there has the same top. A barrier is the path's top over that landing, so it leaves out the energy to get away again afterwards. The binding energy is the free atom's and the empty sheet's, less that of the deepest minimum that counts, which needn't lie on the path. A height is over the sheet's middle plane, as that lies about the atom. The solid metal is hcp Ti.", "empty_sheet": {"cell": "C72", "unstrained_lattice_constant_A": 2.455, "faces_are_alike": true, "widest_straight_channel_radius_to_the_nuclei_A": 1.5, "buckling_A": 1.22, "cell_moment_muB": {"r²SCAN+rVV10": 0.0, "HSE06+rVV10": 0.0, "rev-vdW-DF2": 0.0, "RPBE": 0.0}, "work_function_of_the_upper_face_eV": 4.31, "about": "This is the lowest form that was found from starts near the plain cut. One whose atoms have hopped to other sites could be lower.", "largest_move_as_the_opening_relaxed_A": 0.65}, "free_atom_moment_muB": {"r²SCAN+rVV10": 4.0, "HSE06+rVV10": 2.0, "rev-vdW-DF2": 3.47, "RPBE": 3.67}, "energies": {"barrier_from_above_eV": {"r²SCAN+rVV10": 3.14, "HSE06+rVV10": 3.58, "rev-vdW-DF2": 3.24, "RPBE": 3.18}, "binding_energy_eV": {"r²SCAN+rVV10": 2.69, "HSE06+rVV10": 2.47, "rev-vdW-DF2": 3.31, "RPBE": 2.63}, "top_over_the_free_atom_eV": {"r²SCAN+rVV10": 0.45, "HSE06+rVV10": 1.11, "rev-vdW-DF2": -0.08, "RPBE": 0.55}, "deepest_minimum_over_the_solid_metal_eV": {"r²SCAN+rVV10": 2.18}, "top_over_the_solid_metal_eV": {"r²SCAN+rVV10": 5.32}, "deepest_minimum_over_an_adatom_on_the_perfect_sheet_eV": {"r²SCAN+rVV10": -1.19, "HSE06+rVV10": -1.13, "rev-vdW-DF2": -1.55, "RPBE": -1.5}, "top_over_an_adatom_on_the_perfect_sheet_eV": {"r²SCAN+rVV10": 1.94, "HSE06+rVV10": 2.45, "rev-vdW-DF2": 1.69, "RPBE": 1.68}}, "agreement": {"barrier_from_above": "The 4 functionals span 0.44 eV (14% of r²SCAN+rVV10's value), and agree on the sign.", "binding_energy": "The 4 functionals span 0.84 eV (31% of r²SCAN+rVV10's value), and agree on the sign.", "top_over_the_free_atom": "The 4 functionals span 1.19 eV (264% of r²SCAN+rVV10's value), and differ in sign."}, "rates": {"about": "log₁₀ of the passages a second of an atom at the upper landing, by Arrhenius's law with an assumed, and not calculated, attempt frequency of 10¹³ per second. It leaves out getting away on the far side, and the atom's leaving by easier ways.", "at_100_C": {"r²SCAN+rVV10": -29.4, "HSE06+rVV10": -35.4, "rev-vdW-DF2": -30.8, "RPBE": -29.9, "spread_in_decades": 5.9}, "at_400_C": {"r²SCAN+rVV10": -10.5, "HSE06+rVV10": -13.8, "rev-vdW-DF2": -11.3, "RPBE": -10.8, "spread_in_decades": 3.3}}, "landing_from_above": {"height_A": 1.43, "nearest_neighbours_A": {"C": [2.0, 2.0, 2.25, 2.25, 2.26, 2.26]}, "guest_hirshfeld_moment_muB": 0.0, "guest_bader_charge_e": 1.42, "largest_move_of_a_sheet_atom_A": 1.1, "cell_moment_muB": {"r²SCAN+rVV10": 0.0, "HSE06+rVV10": 0.0, "rev-vdW-DF2": 0.0, "RPBE": 0.0}, "work_function_of_the_upper_face_eV": 3.62}, "top_of_the_path": {"height_A": -0.75, "nearest_neighbours_A": {"C": [1.93, 1.95, 2.06, 2.1, 2.55]}, "guest_hirshfeld_moment_muB": 0.29, "guest_bader_charge_e": 1.7, "sheet_bonds_opened": ["C–C from 1.47 to 3.38 Å", "C–C from 1.47 to 3.27 Å"], "largest_move_of_a_sheet_atom_A": 2.54, "cell_moment_muB": {"r²SCAN+rVV10": 0.0, "HSE06+rVV10": 0.0, "rev-vdW-DF2": 0.0, "RPBE": 0.0}, "work_function_of_the_upper_face_eV": 4.42, "energy_of_bending_the_sheet_alone_eV": 8.15}, "path": {"about": "From above to below, in r²SCAN+rVV10, without the finer mesh. Energies count from the landing from above, and the images' include the smearing's entropy.", "steps": [{"minimum_eV": 0.0, "height_A": 1.43, "nearest_neighbours_A": {"C": [2.0, 2.0, 2.25, 2.25, 2.26, 2.26]}}, {"hop": "climbed", "top_eV": 2.38, "images_height_A": [1.43, 1.35, 1.13, 1.02, 0.99], "images_eV": [0.0, 0.34, 2.38, 2.11, 2.05], "images_cell_moment_muB": [0.0, 0.0, 0.0, 2.0, 2.0]}, {"minimum_eV": 2.05, "height_A": 0.99, "nearest_neighbours_A": {"C": [2.0, 2.01, 2.22, 2.22, 2.25, 2.25]}}, {"hop": "climbed", "top_eV": 3.18, "images_height_A": [0.99, 0.8, -0.15, -0.75, -1.26, -1.36], "images_eV": [2.05, 2.25, 2.84, 3.18, 0.91, 0.41], "images_cell_moment_muB": [2.0, 0.0, 0.0, 0.0, 0.0, 0.0]}, {"minimum_eV": 0.41, "height_A": -1.36, "nearest_neighbours_A": {"C": [1.98, 1.98, 1.99, 1.99]}}, {"hop": "not climbed, as it looked far lower than the highest"}, {"minimum_eV": 0.13, "height_A": -1.55, "nearest_neighbours_A": {"C": [2.17, 2.22, 2.23, 2.29, 2.34, 2.34, 2.36]}}, {"hop": "not climbed, as it looked far lower than the highest"}, {"minimum_eV": 0.0, "height_A": -1.43, "nearest_neighbours_A": {"C": [2.0, 2.0, 2.25, 2.25, 2.26, 2.26]}}], "crosses_this_far_from_the_axis_A": 0.2}, "structures": {"about": "Cartesian positions in Å, from r²SCAN+rVV10, of the guest and of 24 of the sheet's atoms about its way.", "cell": [[14.728, 0.0, 0.0], [-7.364, 12.755, 0.0], [0.0, 0.0, 14.0]], "empty": ["C -0.31 -0.54 -0.22", "C 0.31 0.54 0.22", "C -1.68 2.41 0.21", "C -0.36 1.84 0.38", "C -1.77 3.87 0.25", "C 1.77 -3.87 -0.25", "C 0.36 -1.84 -0.38", "C 1.68 -2.41 -0.21", "C 1.77 0.61 0.38", "C 2.93 -0.25 0.21", "C 0.72 2.67 0.61", "C 1.95 1.96 0.61", "C 0.66 4.04 0.56", "C 2.92 -1.69 0.00", "C 4.24 0.40 0.25", "C 3.17 2.60 0.56", "C -4.24 -0.40 -0.25", "C -3.17 -2.60 -0.55", "C -2.93 0.25 -0.21", "C -1.77 -0.61 -0.38", "C -2.92 1.69 0.00", "C -0.66 -4.04 -0.55", "C -1.95 -1.96 -0.61", "C -0.72 -2.67 -0.61"], "landing_from_above": ["Ti 0.01 0.01 1.00", "C -0.35 -0.61 -0.87", "C 0.35 0.61 -0.88", "C -1.73 2.44 -0.37", "C -0.38 1.79 -0.32", "C -1.78 3.86 -0.17", "C 1.78 -3.86 -0.15", "C 0.38 -1.79 -0.30", "C 1.72 -2.44 -0.35", "C 1.75 0.56 -0.32", "C 2.97 -0.28 -0.37", "C 0.68 2.59 0.18", "C 1.90 1.89 0.18", "C 0.63 3.97 0.32", "C 2.97 -1.71 -0.41", "C 4.23 0.38 -0.17", "C 3.12 2.53 0.32", "C -4.23 -0.38 -0.15", "C -3.12 -2.53 0.35", "C -2.97 0.28 -0.35", "C -1.75 -0.57 -0.30", "C -2.97 1.71 -0.41", "C -0.63 -3.97 0.35", "C -1.90 -1.88 0.22", "C -0.68 -2.59 0.22"], "top_of_the_path": ["Ti -0.53 0.26 -1.39", "C 0.73 -1.24 -2.16", "C 1.41 -0.11 -1.98", "C -1.86 2.54 -0.14", "C -0.62 1.93 -0.43", "C -1.87 3.94 0.05", "C 1.80 -3.89 -0.06", "C 0.52 -2.02 -0.92", "C 1.78 -2.50 -0.41", "C 1.96 0.52 -0.84", "C 3.07 -0.31 -0.37", "C 0.62 2.58 -0.27", "C 1.86 1.88 -0.39", "C 0.60 3.96 0.04", "C 3.02 -1.74 -0.33", "C 4.28 0.39 -0.09", "C 3.06 2.53 -0.03", "C -4.33 -0.35 0.06", "C -3.12 -2.51 0.04", "C -3.09 0.34 -0.07", "C -1.92 -0.43 -0.22", "C -3.08 1.79 -0.06", "C -0.66 -3.92 0.00", "C -1.91 -1.83 -0.23", "C -0.69 -2.57 -0.41"]}, "run_times": ["relaxation with r²SCAN+rVV10 in our DFT code (2 atoms): 4 s on 8 vCPUs (AMD EPYC).", "starting structures, relaxed by the learned potential PET-MAD-S 1.6 (72 atoms): 119 s on 4 vCPUs (AMD EPYC).", "r²SCAN+rVV10 relaxations in our DFT code, with searches for lower electronic states, 15 runs (72 to 73 atoms): 77 to 464 s each on 16 vCPUs (AMD EPYC).", "a search for resting places and paths, by the learned potential PET-MAD-S 1.6 (73 atoms): 1,284 s on 8 vCPUs (Intel Xeon).", "r²SCAN+rVV10 climbing elastic band in our DFT code, with a search for lower electronic states at its top, 4 runs (73 atoms): 537 to 1,385 s each on 16 vCPUs (AMD EPYC).", "single points in our DFT code, with searches for lower electronic states, by r²SCAN+rVV10, rev-vdW-DF2, RPBE, 5 runs (1 to 73 atoms): 239 to 594 s each on 16 vCPUs (AMD EPYC, Intel Xeon 6975P-C).", "HSE06+rVV10 single point in our DFT code, started from r²SCAN+rVV10's, with searches for lower electronic states, 4 runs (1 to 73 atoms): 14 to 42 s each on one H200.", "single points in our DFT code, with searches for lower electronic states, by r²SCAN+rVV10 (72 atoms): 126 s on 16 vCPUs (AMD EPYC).", "r²SCAN+rVV10 single points of the free atom in our DFT code, from 2 starts of its spin, with searches for lower electronic states (1 atoms): 82 s on 8 vCPUs (AMD EPYC 9755).", "rev-vdW-DF2 single points of the free atom in our DFT code, from 2 starts of its spin, with searches for lower electronic states (1 atoms): 89 s on 8 vCPUs (AMD EPYC 9755).", "RPBE single points of the free atom in our DFT code, from 2 starts of its spin, with searches for lower electronic states (1 atoms): 141 s on 8 vCPUs (AMD EPYC 9755).", "HSE06+rVV10 single points of the free atom in our DFT code, from 2 starts of its spin, with searches for lower electronic states (1 atoms): 354 s on 8 vCPUs (AMD EPYC 9755).", "r²SCAN+rVV10 relaxation of the solid metal in our DFT code (2 atoms): 17 s on 8 vCPUs (AMD EPYC)."]}